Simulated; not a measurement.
{"formula": "Li3Cu4NiO8", "space_group": "C2/m", "property": "band gap", "method": {"name": "HSE06, without phonons or spin–orbit coupling", "program": "The DFT code, with its own PAW data", "known_error": "In our tests on 44 magnetic insulators of 3d metals, HSE06 missed the measured gap, mostly an edge of absorption, by 0.7 eV on average, and was usually too wide."}, "notes": ["HSE06 can hold up moments and open a false gap in a compound that is really a metal, as many with one d electron or a mixed valence are.", "The remaining notes are on the crystal's structure and ground state.", "r²SCAN binds monovalent Cu in oxides too weakly against divalent Cu and the metal, by about 0.1 eV for each Cu atom in our test against measurement. So it makes Cu₂O unstable against CuO and Cu, though the real one is stable.", "r²SCAN+U can choose the wrong magnetic order, or give one to a crystal that really has none."], "caution": "The crystal's structure or ground state is in some doubt; see the notes after the results.", "values": {"band_gap_eV": 0.21, "gap_type": null, "least_direct_gap_eV": null, "sizes_of_the_largest_moments_within_atomic_spheres_μB": {"Cu": 1.01, "Ni": 0.9, "O": 0.2}}, "structure": {"cell": {"a": 10.765, "b": 5.558, "c": 5.523, "beta": 118.83}, "sites": [["Li", "2a", 0, 0, 0], ["Li", "4f", 0.25, 0.25, 0.5], ["Cu", "2b", 0, 0.5, 0], ["Cu", "2c", 0, 0, 0.5], ["Cu", "4e", 0.25, 0.25, 0], ["Ni", "2d", 0, 0.5, 0.5], ["O", "4i", 0.2064, 0, 0.7387], ["O", "4i", 0.2705, 0, 0.2413], ["O", "8j", 0.0259, 0.2698, 0.2754]], "relaxed_in": "r²SCAN+U (U = 2.4 eV on Ni)", "starting_structure": "a calculated one from the Materials Project"}, "ground_state": {"method": "r²SCAN+U", "program": "dft", "energy_above_hull_meV_per_atom": 55, "band_gap_eV": 0.0, "magnetic_order": "antiferromagnetic", "kind_of_order_is_decided_in_this_method": false}, "notes_on_the_results": {"notes": ["The band edges were sought over the whole zone, but the least direct gap wasn't.", "HSE06's state is the lowest that the DFT code found in a search among other orbitals, spin states and valences, in the ground state's cell and magnetic order.", "It lies 7.9 meV per atom below the state that HSE06 reaches without a search, which has no gap.", "Atoms of Cu whose moments are alike in size in r²SCAN+U, at about 0.26 μB, have from 0.02 to 0.72 μB in it.", "Its electrons have less symmetry than the structure, which wasn't relaxed in that state.", "A distortion would probably widen the gap.", "The search can miss a lower state, and doesn't try orders of the charges or orbitals that need a larger cell.", "The gap is from a k-mesh of 60 points, and changes by under 1% on one of 168.", "The remaining notes are on the crystal's structure and ground state.", "The magnetic order is undecided, since the lowest states are too close to rank with confidence.", "In its magnetic order, a distortion shifts atoms by up to 0.01 Å, which is averaged out in the structure that is given.", "The crystal comes out as a metal with its U, which suits insulators: a U favours moments, and an order of charges or orbitals that would open a gap can be missed."]}, "run_times": {"this_property": ["HSE06 single point (32 atoms, 60 k-points, spin-polarised): 4.8 min on 16 vCPUs (Intel Xeon).", "HSE06 search for a lower state of the electrons (32 atoms, 60 k-points, spin-polarised): 46 min on 16 vCPUs (Intel Xeon).", "HSE06 single point with a search for the band edges (32 atoms, 60 k-points, spin-polarised): 3.4 min on 16 vCPUs (Intel Xeon).", "HSE06 single point with a search for the band edges, on a denser k-mesh (32 atoms, 168 k-points, spin-polarised): 22 min on 16 vCPUs (Intel Xeon).", "Together these used 20 vCPU-hours."]}}